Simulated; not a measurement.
{"formula": "AcIrZn", "space_group": "P6_3/mmc", "property": "Bader charges", "method": {"name": "r²SCAN, with Bader's analysis of the density", "program": "our DFT code", "known_error": "In our tests on over 100 crystals, our DFT code's and VASP's mean charges of an element differed by 0.01 e in the median, and by about 0.3 e at most, in perchlorates, where our DFT code's match a calculation with all the electrons."}, "notes": ["A Bader charge is not an oxidation state: in a salt it's usually smaller, and in an alloy it also counts how the atoms share the space.", "Our own script averages the atoms' charges, and gives any maximum of the density on a bond between two like atoms of a non-metal or metalloid to those atoms.", "Electrons between the atoms, as in an electride, count as an atom's unless the density has a maximum there.", "The values leave out spin–orbit coupling."], "caution": "The crystal's structure or ground state is in some doubt; see the notes after the results.", "values": {"mean_charges_e": {"Ac": 1.68, "Ir": -1.65, "Zn": -0.04}, "mean_basin_volumes_Å3": {"Ac": 24.7, "Ir": 29.3, "Zn": 16.6}}, "structure": {"cell": {"a": 4.392, "c": 8.446}, "sites": [["Ac", "2a", 0, 0, 0], ["Ir", "2c", "1/3", "2/3", 0.25], ["Zn", "2d", "1/3", "2/3", 0.75]], "relaxed_in": "r²SCAN", "starting_structure": "a calculated one from the Alexandria database"}, "ground_state": {"method": "r²SCAN", "program": "our DFT code", "energy_above_hull_meV_per_atom": 0, "magnetic_order": "none"}, "notes_on_the_results": {"notes": ["The remaining notes are on the crystal's structure and ground state.", "Learned potentials relaxed some other structures of this formula and put them higher, and DFT didn't calculate them, so one may still be lower."]}, "run_times": {"this_property": ["Our DFT code, r²SCAN single point with Bader charges (6 atoms, 726 k-points): 27 s on 4 vCPUs (Intel Xeon)."]}}